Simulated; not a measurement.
{"formula": "NbVCo2Sn2", "space_group": "Pm", "property": "refractive index and optical absorption", "method": {"name": "r²SCAN by independent particles, moved to HSE06's gap, without excitons, local fields, phonons or spin–orbit coupling", "program": "dft", "known_error": "In our tests on 54 crystals with direct gaps over 1.2 eV, it missed the refractive index measured below the gap by 3% on average, while Abbe numbers were about a quarter too high, and absorption near the edge was often only half the measured."}, "notes": ["The onsets share the error of HSE06's gap. In our tests on eight compounds of Cr, Fe, Co or Ni without moments, HSE06's gap was always wider than the measured one, by 0.5 to 2.3 eV, about as much as it lay above plain r²SCAN's.", "Coordinates of k are in the reciprocal axes of the conventional cell.", "The remaining notes are on the crystal's structure and ground state.", "r²SCAN puts the magnetic metals Cr, Fe and Co too low in energy beside many of their compounds, so one that has been made can seem unstable, most of all where that element is among its competing phases.", "In an intermetallic compound, boride, carbide or silicide of a transition metal, the gap in r²SCAN can be too wide as well as too narrow."], "structure": {"cell": {"a": 8.271, "b": 4.14, "c": 12.409, "beta": 109.46}, "sites": [["Nb", "1a", 0, 0, 0], ["Nb", "1a", 0.2497, 0, 0.4989], ["Nb", "1a", 0.5015, 0, 0.0016], ["Nb", "1b", 0.1246, 0.5, 0.7487], ["V", "1a", 0.7507, 0, 0.5007], ["V", "1b", 0.376, 0.5, 0.2518], ["V", "1b", 0.6264, 0.5, 0.7509], ["V", "1b", 0.8758, 0.5, 0.2502], ["Co", "1a", 0.0577, 0, 0.6221], ["Co", "1a", 0.3161, 0, 0.1291], ["Co", "1a", 0.5656, 0, 0.6245], ["Co", "1a", 0.814, 0, 0.1296], ["Co", "1b", 0.1879, 0.5, 0.3724], ["Co", "1b", 0.441, 0.5, 0.8738], ["Co", "1b", 0.686, 0.5, 0.375], ["Co", "1b", 0.9334, 0.5, 0.8737], ["Sn", "1a", 0.1256, 0, 0.25], ["Sn", "1a", 0.3802, 0, 0.7489], ["Sn", "1a", 0.6275, 0, 0.2549], ["Sn", "1a", 0.8694, 0, 0.7475], ["Sn", "1b", 0.252, 0.5, 0.0032], ["Sn", "1b", 0.5055, 0.5, 0.5006], ["Sn", "1b", 0.7515, 0.5, 0.0026], ["Sn", "1b", 0.9931, 0.5, 0.4954]], "relaxed_in": "r²SCAN", "starting_structure": "a calculated one from the Open Quantum Materials Database"}, "values": {"refractive_index_at_long_wavelengths": 4.69, "electronic_permittivity": 22.0, "refractive_index_at_589_nm": 7.67, "refractive_index_at_589_nm_by_polarisation": {"along b": 7.4, "at 10° from a": 7.65, "at 30° from c": 7.97}, "birefringence_at_long_wavelengths": 0.013, "birefringence_at_589_nm": 0.568, "abbe_number": null, "onset_of_direct_absorption_at_1_per_μm_eV": 1.69, "onset_above_band_gap_eV": 0.41, "onset_of_direct_absorption_at_10_per_μm_eV": 1.87, "direct_absorption_at_589_nm_per_μm": 73, "efficiency_of_an_ideal_solar_cell_0.5_μm_thick_by_direct_absorption_percent": 21.5}, "ground_state": {"method": "r²SCAN", "program": "dft", "energy_above_hull_meV_per_atom": 17, "magnetic_order": "none"}, "notes_on_the_results": {"notes": ["Every transition is moved up by 0.44 eV, which makes the least direct gap 1.41 eV, as in HSE06. The band gap in HSE06 is 1.28 eV, and without phonons nothing is absorbed between the two.", "The transition across r²SCAN's least direct gap, at the zone-boundary point k = (0, 0.5, 0.5), is forbidden or nearly so: its Kane energy 2|p|²/m is under 0.01 eV. The first transition at that point whose mean Kane energy is 1 eV or more lies 0.48 eV higher.", "The polarisations' onsets lie close together: their spread, from where one reaches 1 per μm to where all do, is 0.04 eV.", "Up to 8 eV, the mean ε₂, smoothed by 0.1 eV, has a peak of 52 at 2.2 eV.", "Light of 589 nm lies above the direct gap, so the index there is the real part of a complex one, which we haven't tested and which can change fast with the wavelength. The mean index doesn't rise from 656 nm to 486, where it is 7.57 and 4.45, so it has no Abbe number.", "Sunlight (AM1.5G) offers 36.3 mA/cm² above the band gap of 1.28 eV, of which a film 500 nm thick on a mirror, with no reflection at its front, absorbs 23.9 by direct transitions. With only the radiative loss of a perfect absorber with that gap, a film's efficiency would be 21.5%."]}, "run_times": {"this_property": ["HSE06 single point with band energies (24 atoms, 50 k-points, bands at 8 k-points): 2.3 min on 32 vCPUs (Intel Xeon).", "r²SCAN single point with independent-particle optics (24 atoms, 72 k-points, 337 bands, k·p interpolation between the k-points): 2.8 min on 16 vCPUs (Intel Xeon).", "r²SCAN single point with independent-particle optics (24 atoms, 72 k-points, 1 k-point for the optics, 113 empty bands): 2.9 min on 16 vCPUs (Intel Xeon).", "Together these used 2.7 vCPU-hours."]}}